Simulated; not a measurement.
{"formula": "ZrAu8", "space_group": "I4/mmm", "property": "plasma frequency and Fermi velocity", "method": {"name": "r²SCAN", "program": "The DFT code and BoltzTraP2 26.3.1", "known_error": "In our tests on 28 metals, its plasma frequencies missed the measured ones by 13% in the median and were mostly too high, most of all in the magnets Fe and FeSn, at 1.7 and 2.6 times the measured."}, "notes": ["BoltzTraP2 interpolated the bands from 2112 irreducible k-points. The sums over the Fermi surface are at 300 K, without spin–orbit coupling. The plasma frequency is Drude's, unscreened. All electrons are taken to have one mean free path λ, which isn't calculated. Correlations that make electrons heavier are left out."], "structure": {"cell": {"a": 8.905, "c": 4.09}, "sites": [["Zr", "2a", 0, 0, 0], ["Au", "8h", 0.3362, 0.3362, 0], ["Au", "8i", 0.3309, 0, 0]], "relaxed_in": "r²SCAN", "starting_structure": "a calculated one from the Alexandria database"}, "values": {"plasma_frequency_eV": 4.4, "rms_fermi_velocity_1e5_m_per_s": 5.29, "resistivity_times_mean_free_path_1e-16_ohm_m2": 14.6, "lowest_plasma_frequency_eV": 4.14, "highest_plasma_frequency_eV": 4.89, "resistivity_times_mean_free_path_along_best_axis_1e-16_ohm_m2": 11.9, "resistivity_times_mean_free_path_along_worst_axis_1e-16_ohm_m2": 16.5}, "ground_state": {"method": "r²SCAN", "program": "dft", "energy_above_hull_meV_per_atom": 75, "magnetic_order": "none"}, "notes_on_the_results": {"notes": ["The plasma frequency is 4.14 eV in the ab plane and 4.89 along c, with a root mean square of 4.40. On their own k-mesh, these sums have 0.48 states per eV and atom at the Fermi level.", "The resistivity times λ is 16.5 × 10⁻¹⁶ Ω m² in the ab plane and 11.9 along c, with a harmonic mean of 14.6."]}, "run_times": {"this_property": ["r²SCAN single point with band energies (9 atoms, 320 k-points, bands at 78 k-points): 22 s on 4 vCPUs (AMD EPYC).", "r²SCAN single point with band energies, 10 runs (9 atoms, 320 k-points): from 5 s (bands at 134 k-points) to 26 s (bands at 828 k-points) on 16 vCPUs, summing to 2.5 min.", "BoltzTraP2, band interpolation and Boltzmann transport, 5 runs (9 atoms, 5 bands): from 6 s (78 irreducible k-points) to 44 s (2,112 irreducible k-points) on 4 vCPUs (AMD EPYC), summing to 82 s.", "Together these used 47 vCPU-minutes."]}}